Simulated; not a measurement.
{"formula": "Sr4PdZn", "space_group": "C2/c", "property": "magnetic ground state among collinear orders", "method": {"name": "r²SCAN", "program": "dft", "known_error": "On metals with no moment on V to Ni or in an f shell in our tests, it told rightly whether a magnet has a net moment or is an antiferromagnet in 4 of 7, gave moments to 7 of 18 that have no magnetic order, and made weak magnets' moments several times too large. Its competing phases and elements may have used any of our builds. Put on one zero, their energies agreed within 0.13 meV per atom in nine of ten, but about one magnetic run in fifty ended in another state."}, "notes": ["The moments are spins alone, and a site's is that within a sphere whose radius is about 0.4 of its atom's shortest bond.", "The polarisation is averaged over about 0.1 eV.", "r²SCAN can give a metal moments that are too large, or that the real one lacks, and can choose the wrong order."], "caution": "Some of these results are doubtful; see the notes after them.", "values": {"magnetic_order": "ferromagnetic", "kind_of_order_is_decided_in_this_method": false, "net_moment_μB_per_formula_unit": 0.41, "magnetisation_T": 0.022, "site_moments_μB": {"Zn": 0.15}, "spin_polarisation_at_fermi_level_percent": 6, "list_of_orders": [{"order": "spins opposed in all of the Zn–Zn pairs at 8.21 Å and half at 8.30 Å", "energy_meV_per_magnetic_atom": -12.9}, {"order": "spins opposed in none of the Zn–Zn pairs at 8.21 Å and all at 8.30 Å", "energy_meV_per_magnetic_atom": -4.9}, {"order": "parallel spins", "energy_meV_per_magnetic_atom": 0}, {"order": "no moments", "energy_meV_per_magnetic_atom": 15.7}]}, "structure": {"cell": {"a": 10.223, "b": 14.755, "c": 7.37, "beta": 126.97}, "sites": [["Sr", "8f", 0.1414, 0.1813, 0.1077], ["Sr", "8f", 0.1888, 0.4406, 0.2418], ["Pd", "4e", 0, 0.6325, 0.25], ["Zn", "4e", 0, 0.0041, 0.25]], "relaxed_in": "r²SCAN", "starting_structure": "a calculated one from the Alexandria database"}, "ground_state": {"method": "r²SCAN", "program": "dft", "energy_above_hull_meV_per_atom": 67}, "notes_on_the_results": {"notes": ["By their coarse meshes of k-points, the list's energies can be several meV off.", "The magnetic order is undecided, since the runs disagree on how the lowest states rank. One of them has no moments, and the values are for another.", "No order of the spins is lower than this one, of those found from ten collinear starts. The list's distances and energies, per Zn, are from rougher runs with fewer k-points, on the structure relaxed from parallel spins. With the two compared states relaxed and with the full k-points, the lowest of them lies 43 meV per Zn below this state, but it repeats an order of the crystal's own cell in a larger one, with another filling of the orbitals, and isn't counted. One rougher run, whose opposed spins are slight within the atomic spheres, ended 0.8 meV per Zn below parallel spins, and isn't counted among the other states."]}}